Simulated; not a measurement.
{"formula": "CaCo2Si2", "space_group": "I4/mmm", "property": "Bader charges", "method": {"name": "r²SCAN, with Bader's analysis of the density", "program": "our DFT code", "known_error": "In our tests on over 100 crystals, our DFT code's and VASP's mean charges of an element differed by 0.01 e in the median, and by about 0.3 e at most, in perchlorates, where our DFT code's match a calculation with all the electrons."}, "notes": ["A Bader charge is not an oxidation state: in a salt it's usually smaller, and in an alloy it also counts how the atoms share the space.", "Our own script averages the atoms' charges, and gives any maximum of the density on a bond between two like atoms of a non-metal or metalloid to those atoms.", "Electrons between the atoms, as in an electride, count as an atom's unless the density has a maximum there."], "values": {"mean_charges_e": {"Ca": 1.37, "Co": -0.6, "Si": -0.09}, "mean_basin_volumes_Å3": {"Ca": 12.3, "Co": 14.4, "Si": 16.4}}, "structure": {"cell": {"a": 3.865, "c": 9.891}, "sites": [["Ca", "2a", 0, 0, 0], ["Co", "4d", 0, 0.5, 0.25], ["Si", "4e", 0, 0, 0.3663]], "relaxed_in": "r²SCAN", "starting_structure": "a calculated one from the Materials Project"}, "ground_state": {"method": "r²SCAN", "program": "our DFT code", "energy_above_hull_meV_per_atom": 0, "magnetic_order": "none"}, "run_times": {"this_property": ["Our DFT code, r²SCAN single point with Bader charges (5 atoms, 1,200 k-points): 19 s on 4 vCPUs (Intel Xeon)."]}}